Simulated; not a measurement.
{"formula": "LiFeMoO4Cl", "space_group": "P2_1/m", "property": "refractive index and optical absorption", "method": {"name": "r²SCAN+U by independent particles, moved to HSE06's gap, without excitons, local fields, phonons or spin–orbit coupling", "program": "dft", "known_error": "We have no test on magnets, and in our tests on 54 other crystals with direct gaps over 1.2 eV, it missed the refractive index measured below the gap by 3% on average."}, "notes": ["Those differ slightly, which adds to the error of any difference between the runs, and can by itself fail a check.", "In a magnet one shift for all transitions is crude, and those within an ion's own shell, which colour many such crystals, are missing.", "The onsets share the error of HSE06's gap. In our tests on 44 magnetic insulators of 3d metals, HSE06 missed the measured gap, mostly an edge of absorption, by 0.7 eV on average, and was usually too wide.", "The remaining notes are on the crystal's structure and ground state.", "In our tests on oxides, the gap in r²SCAN with a U missed measured ones by 0.5 eV on average, and was about as often too wide as too narrow.", "r²SCAN+U can choose the wrong magnetic order, or give one to a crystal that really has none."], "values": {"refractive_index_at_long_wavelengths": 1.96, "electronic_permittivity": 3.86, "refractive_index_at_589_nm": 2.03, "refractive_index_at_589_nm_by_polarisation": {"at 12° from a": 2.0, "along b": 2.0, "at 13° from c": 2.1}, "birefringence_at_long_wavelengths": 0.061, "birefringence_at_589_nm": 0.096, "abbe_number": 16, "onset_of_direct_absorption_at_1_per_μm_eV": 2.96, "onset_above_band_gap_eV": 0.11, "onset_of_direct_absorption_at_10_per_μm_eV": 3.31, "direct_absorption_at_589_nm_per_μm": 0, "efficiency_of_an_ideal_solar_cell_0.5_μm_thick_by_direct_absorption_percent": 4.1}, "structure": {"cell": {"a": 5.061, "b": 6.879, "c": 7.094, "beta": 91.85}, "sites": [["Li", "2a", 0, 0, 0], ["Fe", "2e", 0.3193, 0.25, 0.2505], ["Mo", "2e", 0.5002, 0.25, 0.7632], ["O", "2e", 0.2467, 0.25, 0.9316], ["O", "2e", 0.3526, 0.25, 0.5389], ["O", "4f", 0.2975, 0.5396, 0.2058], ["Cl", "2e", 0.8119, 0.25, 0.2261]], "relaxed_in": "r²SCAN+U (U = 2.5 eV on Fe and 2.7 eV on Mo)", "starting_structure": "a measured one from the Crystallography Open Database"}, "ground_state": {"method": "r²SCAN+U", "program": "dft", "energy_above_hull_meV_per_atom": 0, "magnetic_order": "antiferromagnetic"}, "notes_on_the_results": {"notes": ["Every transition is moved up by 0.49 eV, which makes the least direct gap 2.85 eV, as in HSE06. That is also its band gap.", "The transition across r²SCAN+U's least direct gap is forbidden or nearly so: its Kane energy 2|p|²/m is under 0.01 eV. The first transition at that point whose mean Kane energy is 1 eV or more lies 2.13 eV higher.", "Some polarisation reaches 1 per μm at 2.94 eV, and at 3.15 eV all of them do, a spread of 0.21 eV. The first polarisation lies nearly perpendicular to the ab plane and the last along b, 90° apart.", "Up to 10 eV, the mean ε₂, smoothed, has peaks of 0.87 at 3.3 eV, 2.0 at 4.6 eV and 4.3 at 6.6 eV.", "Sunlight (AM1.5G) offers 2.8 mA/cm² above the band gap of 2.85 eV, of which a film 500 nm thick on a mirror, with no reflection at its front, absorbs 1.7. With only the radiative loss of a perfect absorber with that gap, a film's efficiency would be 4.1%."]}, "run_times": {"this_property": ["HSE06 single point with band energies (32 atoms, 18 k-points, bands at 6 k-points, spin-polarised): 1.7 min on 16 vCPUs (AMD EPYC).", "PBEsol+U single point, 2 runs (32 atoms, 8 k-points, spin-polarised): 9 to 11 s each on 4 vCPUs (AMD EPYC).", "PBEsol+U search for the lowest filling of the orbitals (32 atoms, 8 k-points, spin-polarised, light settings): 54 s on 4 vCPUs (AMD EPYC).", "HSE06 single point with band energies (32 atoms, 18 k-points, bands at 6 k-points, spin-polarised): 11 min on 16 vCPUs (AMD EPYC).", "r²SCAN+U single point with independent-particle optics, 2 runs (32 atoms, 90 k-points, spin-polarised): 87 s (1 k-point for the optics, 87 empty bands) and 44 min (142 empty bands) on 16 vCPUs (AMD EPYC).", "Together these used 15 vCPU-hours."]}}